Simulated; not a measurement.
{"formula": "BaCN2", "space_group": "Pnma", "property": "spin–orbit splittings at the band edges", "method": {"name": "r²SCAN with spin–orbit coupling", "program": "dft", "known_error": "In our tests on 11 semiconductors with no atom heavier than tellurium, r²SCAN's split-off energies were typically 5% under the measured ones (in Carrier and Wei, arXiv:cond-mat/0403409), while its gaps are usually too narrow, and its spin splittings have had only one test against measurement (Sakano et al., arXiv:1205.3005)."}, "notes": ["The bands, and so the gap, were made self-consistent with spin–orbit coupling, with no atom moved.", "The crystal has an inversion, which with time reversal keeps every level twofold, so no band's spins are split.", "Coordinates of k are in the reciprocal axes of the conventional cell.", "The remaining notes are on the crystal's structure and ground state.", "The gap in r²SCAN is typically 20 to 30% too narrow, by our tests."], "structure": {"cell": {"a": 12.563, "b": 4.317, "c": 5.809}, "sites": [["Ba", "4c", 0.1321, 0.25, 0.1549], ["C", "4c", 0.3771, 0.25, 0.1527], ["N", "4c", 0.3419, 0.25, 0.9547], ["N", "4c", 0.4082, 0.25, 0.3538]], "relaxed_in": "r²SCAN", "starting_structure": "a calculated one from the Alexandria database"}, "values": {"r²SCAN_gap_without_the_coupling_eV": 3.61, "r²SCAN_gap_with_the_coupling_eV": 3.61, "valence_top_at": "near k = (0, 0, 0.46)", "conduction_bottom_at": "Γ", "valence_spin_splitting_meV": 0, "valence_spin_splitting_coefficient_α_eV_Å": 0, "conduction_spin_splitting_meV": 0, "conduction_spin_splitting_coefficient_α_eV_Å": 0}, "ground_state": {"method": "r²SCAN", "program": "dft", "energy_above_hull_meV_per_atom": 0, "magnetic_order": "none"}, "notes_on_the_results": {"notes": ["Without the coupling, neither edge is a threefold level that lies clear of the other bands, so no split-off energy is given."]}, "run_times": {"this_property": ["r²SCAN+SOC single point with band energies (16 atoms, 32 k-points, with a search for the band edges over many further k-points): 19 s on 16 vCPUs (AMD EPYC)."]}}